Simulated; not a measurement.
{"formula": "TlCaCrCl6", "space_group": "P-31c", "property": "magnetic ordering temperature, exchange couplings and magnons", "method": {"name": "r²SCAN+U+rVV10 (U = 1 eV on Cr) fit to collinear orders' energies, with a classical Monte Carlo", "program": "The DFT code and UppASD 6.0.2", "known_error": "On oxides and fluorides with a U it was mostly too low, and came within a quarter of the measured ordering temperature for 7 of 9 in our first test but only 1 of 11 in a second, where it gave 0.1 to 2 times the measured one, and it was far too high for a ferromagnetic iodide."}, "notes": ["These values belong to the calculated collinear order, which may well not be the real one, and another order would have others.", "The couplings are from the energies of collinear orders, with the relaxed crystal held. 9 runs were made, in cells of up to 36 atoms. The k-meshes have 8 to 32 points.", "The Curie–Weiss temperature is much rougher than an ordering temperature, and can have the wrong sign where couplings compete.", "With the same couplings, quantum spins S would have mean-field and Curie–Weiss temperatures (S + 1)/S times as large as these classical ones.", "With a U the couplings and magnons may still be too strong. Classical spins order too low, which can hide that in the temperature.", "The values leave out spin–orbit coupling.", "The remaining notes are on the crystal's structure and ground state.", "In our tests on five chlorides and bromides, the gap in r²SCAN with a U was up to 1.5 eV too narrow.", "r²SCAN+U+rVV10 can choose the wrong magnetic order, or give one to a crystal that really has none."], "caution": "Some of these results are doubtful; see the notes after them.", "structure": {"cell": {"a": 6.702, "c": 13.169}, "sites": [["Tl", "2b", 0, 0, 0], ["Ca", "2c", "1/3", "2/3", 0.25], ["Cr", "2d", "2/3", "1/3", 0.25], ["Cl", "12i", 0.0398, 0.3892, 0.6443]], "relaxed_in": "r²SCAN+U+rVV10 (U = 1 eV on Cr)", "starting_structure": "a calculated one from the Alexandria database"}, "values": {"neel_temperature_K": null}, "ground_state": {"method": "r²SCAN+U+rVV10", "program": "dft", "energy_above_hull_meV_per_atom": 49, "magnetic_order": "antiferromagnetic", "kind_of_order_is_decided_in_this_method": false}, "notes_on_the_results": {"notes": ["The fit is too poor for any of the figures below to be given as a value. Such a misfit comes from couplings of more than two spins, from orbitals that are filled differently in different orders, or from longer couplings than could be fitted.", "They are fitted to E = −Σ J e·e over pairs of unit vectors, so a positive J favours parallel spins. There are 2 couplings, out to 7.6 Å, which take in those of longer bonds. Of the couplings, 1 is too small to tell from none, and taken as none. The fit misses the energies by 0.03 meV per spin, where those energies span 0.42 meV per spin. The spins are Cr 3.0 μB, by the orders' net moments.", "The chief couplings in meV, each with the first atom's number of such neighbours and how their spins lie: Cr–Cr −0.09 (6 at 6.70 Å, 67% opposed).", "All of one atom's couplings add up to: Cr +0.18 meV. In such a sum each counts as positive where it favours this order. In the model, parallel spins lie 0.37 meV per spin above this order, with the structure held.", "Cooled in UppASD, the model ends in a spiral or canted state, 0.05 meV per spin below this order. That gain is 33.3% of the cooled state's energy. In that state the Cr–Cr pairs at 6.70 Å that are parallel in this order have a mean cosine of −0.50, and the Cr–Cr pairs at 6.70 Å that are opposed in this order have a mean cosine of −0.50. The gain is under twice what the fit misses its own energies by, so it doesn't show which state is really lower.", "In a classical Monte Carlo (UppASD) the cooled state orders at 0.33 K, against 1.1 K in mean field. That state isn't the collinear order that was calculated. In one direction its order has next to no stiffness, since its layers or chains are hardly coupled or since couplings cancel, and a lone layer or chain of such spins never quite orders. So the Monte Carlo's figure is only an estimate: the temperature at which the order spreads across the finite sample that was simulated, or across one of its layers. Whether and where the real crystal orders would depend on its anisotropy and on quantum fluctuations, which are left out. The Curie–Weiss temperature is −2.1 K for these classical spins.", "The remaining notes are on the crystal's structure and ground state.", "The magnetic order is undecided, since the lowest states are too close to rank with confidence."]}, "run_times": {"this_property": ["r²SCAN+U+rVV10 single point, 7 runs (36 atoms, spin-polarised): from 13 s (8 k-points) to 38 s (12 k-points) on 16 vCPUs, summing to 2.6 min.", "r²SCAN+U+rVV10 single point, 2 runs (18 atoms, 32 k-points, spin-polarised): 33 to 39 s each on 4 vCPUs (Intel Xeon).", "UppASD, classical Heisenberg Monte Carlo temperature scan with the model's ground state (4 spins and 12 couplings per cell, supercells of some thousands of spins): 77 s on 16 vCPUs (AMD EPYC).", "Together these used 66 vCPU-minutes."]}}